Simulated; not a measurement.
{"formula": "SrMn(AsO4)2", "space_group": "C2/m", "property": "quasiparticle band gap", "method": {"name": "G₀W₀ from r²SCAN, without phonons or spin–orbit coupling, but for the values that name the coupling", "program": "VASP 6.6.1", "known_error": "In our tests on 16 magnetic insulators of 3d metals, G₀W₀ from r²SCAN missed the measured gap, mostly an optical one, by 0.35 eV on average and by 1.1 at worst, and was usually too narrow."}, "notes": ["The d orbitals of Mn are filled as in the ground state, but neither r²SCAN nor G₀W₀ has a U.", "Whether the gap is direct is judged in the zone of the magnetic cell, which is twice as large as the crystal's primitive cell and folds its bands.", "Excitations within a partly filled d shell can absorb light far below this gap.", "VASP gives the quasiparticle levels, in the ground state's magnetic order, and our own scripts extrapolate them in k-points and basis and interpolate them between k-points.", "The remaining notes are on the crystal's structure and ground state.", "r²SCAN+U can choose the wrong magnetic order, or give one to a crystal that really has none."], "caution": "Some of these results are doubtful; see the notes after them.", "structure": {"cell": {"a": 8.001, "b": 5.353, "c": 7.369, "beta": 93.81}, "sites": [["Sr", "2a", 0, 0, 0], ["Mn", "2c", 0, 0, 0.5], ["As", "4i", 0.3694, 0, 0.7036], ["O", "4i", 0.2325, 0, 0.5203], ["O", "4i", 0.3058, 0, 0.9128], ["O", "8j", 0.0046, 0.2423, 0.3104]], "relaxed_in": "r²SCAN+U (U = 1.7 eV on Mn)", "starting_structure": "a calculated one from the Alexandria database"}, "values": {"band_gap_eV": 3.74, "gap_type": "indirect, but nearly direct", "least_direct_gap_eV": 3.8, "numerical_error_eV": 0.17, "band_gap_with_spin_orbit_eV": 3.73, "band_gap_in_r²SCAN_eV": 2.22, "quasiparticle_weight_at_valence_top": 0.72, "quasiparticle_weight_at_conduction_bottom": 0.7}, "ground_state": {"method": "r²SCAN+U", "program": "our DFT code", "energy_above_hull_meV_per_atom": 32, "band_gap_eV": 2.22, "magnetic_order": "antiferromagnetic"}, "notes_on_the_results": {"notes": ["Other k-points, in another valley or along a flat band, lie so near an edge in energy that whether the gap is direct is too close to tell.", "By their charge within the atoms' spheres, at the nearest k-points that were calculated, the states at the top are 62% O p and 22% Mn d, and those at the bottom 57% Mn d and 26% O p. In these runs r²SCAN's own gap is 2.22 eV, and these two states lie 2.27 eV apart in it. The electrons' permittivity ε∞, in the RPA on r²SCAN's orbitals, is 3.8 on the finest mesh. The quasiparticles' weights Z are 0.72 at the top and 0.70 at the bottom.", "Convergence: meshes of 8 and 12 k-points, with the screening and the empty bands cut off at 100 eV, put the two edge states 3.95 eV apart. Extrapolating the mesh changes that by −0.01 eV, and extrapolating the basis by −0.19 eV. These steps are numerical, and only their sum is G₀W₀'s gap. The basis's effect was found on a coarse mesh, in the chemical cell with parallel spins, with cutoffs of up to 360 eV, and carried to these states by a fit on their orbitals. The gap's numerical error is about ±0.17 eV, mostly from the basis.", "With spin–orbit coupling and the spins along c, the gap is 3.73 eV. The shifts are those of like states in self-consistent r²SCAN+U, at the edges' k-points and others near them in energy. That run has a U of 4 eV, starts from the collinear filling of the d orbitals, and tries no other."]}, "run_times": {"this_property": ["Our DFT code, r²SCAN+U single point with band energies (24 atoms, 128 k-points, bands at 5 k-points, spin-polarised): 12 s on 16 vCPUs (AMD EPYC)."]}}